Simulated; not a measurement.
{"formula": "C9H12N2O4", "space_group": "Cc", "property": "refractive index and optical absorption", "method": {"name": "r²SCAN+rVV10 by independent particles, moved to HSE06's gap, without excitons, local fields, phonons or spin–orbit coupling", "program": "dft", "known_error": "In our tests on three crystals of molecules or rare-gas atoms the refractive index was 6 to 9% too high, partly because their relaxed cells are denser than the measured ones."}, "notes": ["The onsets rest on HSE06's gap, which is too narrow in such crystals, and leave out excitons, which lower a real edge and so take back much of that error, or reverse it. In our two tests, that gap lay 0.3 and 0.4 eV above the measured edge of absorption.", "Coordinates of k are in the reciprocal axes of the conventional cell.", "The remaining notes are on the crystal's structure and ground state.", "In a crystal of molecules, the gap in r²SCAN+rVV10 was typically 35 to 45% narrower than by G₀W₀ in our tests."], "caution": "The crystal's structure or ground state is in some doubt; see the notes after the results.", "structure": {"cell": {"a": 14.014, "b": 8.968, "c": 9.956, "beta": 127.9}, "sites": [["C", "4a", -0.0044, 0.0141, 0.0172], ["C", "4a", 0, 0.2282, 0.5], ["C", "4a", 0.0394, 0.3081, 0.6615], ["C", "4a", 0.0846, 0.098, 0.5302], ["C", "4a", 0.1864, 0.327, 0.2207], ["C", "4a", 0.2506, 0.2592, 0.3755], ["C", "4a", 0.2977, 0.1519, 0.2235], ["C", "4a", 0.3999, 0.3891, 0.9448], ["C", "4a", 0.4718, 0.1635, 0.8653], ["H", "4a", 0.0262, 0.053, 0.1417], ["H", "4a", 0.035, 0.4906, 0.308], ["H", "4a", 0.0898, 0.0867, 0.4256], ["H", "4a", 0.1219, 0.4168, 0.1684], ["H", "4a", 0.1753, 0.1056, 0.65], ["H", "4a", 0.1764, 0.2745, -0.0003], ["H", "4a", 0.2543, 0.2782, 0.4851], ["H", "4a", 0.3361, 0.0769, 0.1835], ["H", "4a", 0.3334, 0.3911, 0.8065], ["H", "4a", 0.376, 0.0767, 0.4708], ["H", "4a", 0.3524, 0.3762, -0.001], ["H", "4a", 0.4715, 0.3897, 0.4348], ["O", "4a", 0.0617, 0.4286, 0.4137], ["O", "4a", 0.1147, 0.2469, 0.8014], ["O", "4a", 0.376, 0.1622, 0.7214], ["O", "4a", 0.4871, 0.0677, 0.1412], ["N", "4a", 0.2177, 0.2589, 0.1294], ["N", "4a", 0.3192, 0.1502, 0.374]], "relaxed_in": "r²SCAN+rVV10", "starting_structure": "a measured one from the Crystallography Open Database"}, "values": {"refractive_index_at_long_wavelengths": 1.6, "electronic_permittivity": 2.56, "refractive_index_at_589_nm": 1.62, "refractive_index_at_589_nm_by_polarisation": {"along a": 1.57, "along b": 1.61, "perpendicular to the ab plane": 1.66}, "birefringence_at_long_wavelengths": 0.087, "birefringence_at_589_nm": 0.091, "abbe_number": 50, "onset_of_direct_absorption_at_1_per_μm_eV": 6.15, "onset_above_band_gap_eV": 0.05, "onset_of_direct_absorption_at_10_per_μm_eV": 6.43, "direct_absorption_at_589_nm_per_μm": 0, "efficiency_of_an_ideal_solar_cell_0.5_μm_thick_by_direct_absorption_percent": 0.0}, "ground_state": {"method": "r²SCAN+rVV10", "program": "dft", "energy_above_hull_meV_per_atom": 191, "magnetic_order": "none"}, "notes_on_the_results": {"notes": ["Every transition is moved up by 1.22 eV, which makes the least direct gap 6.15 eV, as in HSE06. The band gap in HSE06 is 6.11 eV, and without phonons nothing is absorbed between the two.", "The transition across r²SCAN+rVV10's least direct gap, at the zone-boundary point k = (1, 0, 0), is forbidden or nearly so: its Kane energy 2|p|²/m is under 0.01 eV. The first transition at that point whose mean Kane energy is 1 eV or more lies 0.57 eV higher.", "The polarisations' onsets lie close together: their spread, from where one reaches 1 per μm to where all do, is 0.07 eV.", "Up to 13 eV, the mean ε₂, smoothed by 0.1 eV, has peaks of 2.0 at 6.6 eV, 2.0 at 7.6 eV, 2.8 at 8.4 eV and 1.6 at 9.4 eV.", "The remaining notes are on the crystal's structure and ground state.", "Its volume ends 7% smaller and its cell's a ends 6% shorter than in the measured structure from which it began. The calculation leaves out thermal and zero-point expansion."]}, "run_times": {"this_property": ["HSE06 single point with band energies (54 atoms, 16 k-points, bands at 3 k-points): 33 s on 16 vCPUs (Intel Xeon).", "r²SCAN+rVV10 single point with independent-particle optics (54 atoms, 45 k-points, 206 bands, k·p interpolation between the k-points): 75 s on 16 vCPUs (Intel Xeon).", "r²SCAN+rVV10 single point with independent-particle optics (54 atoms, 45 k-points, 1 k-point for the optics, 85 empty bands): 39 s on 16 vCPUs (Intel Xeon).", "Together these used 39 vCPU-minutes."]}}